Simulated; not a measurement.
{"formula": "CaGeO3", "space_group": "P-1", "property": "point defect", "of": {"defect": "interstitial Ge"}, "method": {"name": "r²SCAN supercell at one k-point, searched from several starting structures in PBEsol, relaxed in VASP, given its energies by single points in our DFT code, corrected for its size, and set against HSE06's band edges, with VASP's changes of energy in a larger supercell of 150 atoms", "program": "VASP 6.6.1 for the supercells' structures, with our DFT code for their energies, our DFT code for the band edges and the permittivity, and pydefect 0.10.1 for the correction", "known_error": "This sort of defect wasn't checked systematically, but donors' levels deeper than 0.1 eV were 0.4 eV from measured ones on average, and anion vacancies' 0.6 eV; formation energies were 0.5 eV off for Schottky and Frenkel pairs, nearly all in halides, and a like calculation of neutral oxygen vacancies was 0.8 eV off; those tests had no larger supercell. All those tests but the oxygen vacancies' had VASP's energies for the supercells, and not our DFT code's. The cells weren't relaxed again in our DFT code, which would usually change the energies only slightly. A capture's relaxation and emission peak are more sensitive to that."}, "notes": ["Charges from +4 to 0 were calculated, in a supercell of 60 atoms whose images lie 9.7 Å apart. There, at one mean-value k-point, away from Γ, VASP relaxed 91 defect structures with PBEsol, and then, with r²SCAN, the best at each charge that the defect held. A relaxation stops, often at its first step in the second functional, once it is predicted to gain under 4 meV more in the first or 8 meV in the second, and that gain is counted. One that runs out of steps may have up to 50 meV left. The size correction (after Kumagai and Oba) uses a static permittivity of 7.3 to 8.2 by axis.", "The remaining notes are on the crystal's structure and ground state.", "A real form can lie above another if it is made at high pressure or temperature. DFT can also misrank two forms, as r²SCAN puts rutile above anatase, and hcp Co above bcc.", "The gap in r²SCAN is typically 20 to 30% too narrow, by our tests."], "caution": "Some of these results are doubtful; see the notes after them.", "values": {"host_band_gap_eV": 5.42, "stable_charges": [4, 2, 0], "further_charges_may_be_stable": true, "transition_levels": [{"charges": "+4/+2", "above_valence_band_eV": 1.46, "below_conduction_band_eV": 3.96}, {"charges": "+2/0", "above_valence_band_eV": 3.89, "below_conduction_band_eV": 1.53}], "formation_energy_with_fermi_level_at_valence_band_top_eV": {"+4": -7.41, "+3": -5.76, "+2": -4.49, "+1": -0.09, "0": 3.29}, "formation_energy_with_fermi_level_in_mid_gap_eV": 0.93, "growth_for_these_energies": {"favours_the_defect": "most", "chemical_potentials_from_elements_at_0_K_eV": {"Ge": 0.0}, "in_equilibrium_with": ["elemental Ge"]}, "opposite_growth": {"chemical_potentials_from_elements_at_0_K_eV": {"Ge": -3.44}, "in_equilibrium_with": ["O₂ gas at 1000 K and 1 bar", "solid CaGe₂O₅ from the Materials Project", "solid Ca₂GeO₄ from the Materials Project"], "adds_to_formation_energy_eV": 3.44}}, "structure": {"cell": {"a": 7.301, "b": 7.543, "c": 8.135, "alpha": 103.48, "beta": 94.69, "gamma": 90.11}, "sites": [["Ca", "2i", 0.0305, 0.2536, 0.0124], ["Ca", "2i", 0.2586, 0.9268, 0.7078], ["Ca", "2i", 0.2613, 0.426, 0.7084], ["Ge", "2i", 0.2221, 0.5558, 0.3223], ["Ge", "2i", 0.2251, 0.1063, 0.3184], ["Ge", "2i", 0.4466, 0.7738, 0.0945], ["O", "2i", 0.026, 0.5735, 0.192], ["O", "2i", 0.0278, 0.0239, 0.1883], ["O", "2i", 0.2252, 0.6373, 0.538], ["O", "2i", 0.2304, 0.1267, 0.5321], ["O", "2i", 0.2594, 0.3197, 0.2707], ["O", "2i", 0.2892, 0.7257, 0.9194], ["O", "2i", 0.3165, 0.2292, 0.904], ["O", "2i", 0.4186, 0.6296, 0.2387], ["O", "2i", 0.421, 0.9969, 0.2261]], "relaxed_in": "r²SCAN", "starting_structure": "a measured one from the Crystallography Open Database"}, "ground_state": {"method": "r²SCAN", "program": "our DFT code", "energy_above_hull_meV_per_atom": 12, "magnetic_order": "none"}, "notes_on_the_results": {"notes": ["Aligned by the mean electrostatic potential, HSE06's valence-band top lies 0.79 eV below r²SCAN's, and its conduction-band bottom 0.36 eV above r²SCAN's, whose gap is 4.28 eV with the supercell's settings. Unless it is said below, a deep level stays put while those edges move, so its depth changes by that edge's shift.", "The formation energies and levels are from single points in our DFT code with r²SCAN, at the same k-point, on the structures that VASP relaxed: the perfect cell's and the defect's at charges of +4, +3, +2, +1 and 0. The elements' energies are our DFT code's too, as the chemical potentials are. The structures, the spins, the orbitals that decide which states count, the changes in the larger supercell and the relaxation that follows a capture are VASP's. So are r²SCAN's own gap and band edges above, and the energy by which the perfect crystal traps a carrier, which therefore compares only roughly with the energies here.", "With r²SCAN, VASP also relaxed the states that are stable or nearly so in a larger supercell, of 150 atoms whose images lie 12.3 Å apart, and corrected them likewise. That changed their energies by +0.42 eV at +4, +0.16 eV at +3, +0.03 eV at +2, +0.20 eV at +1 and +0.11 eV at 0. The results include those changes, while the structures, the relaxation that follows a capture and any other state's energy are the first cell's. Counting from the valence-band top, the first cell alone gave (+4/+2) at 1.66 eV; (+2/0) at 3.84 eV. A still larger cell might move (+4/+2) by up to as much again, either way.", "The level (+4/+2) takes more than one electron at once (negative U), and there the charge +3 lies 0.19 eV higher. The level (+2/0) takes more than one electron at once (negative U), and there the charge +1 lies 0.51 eV higher.", "At a charge of +2, it has 3 O at 1.89 to 2.01 Å, and 4 O atoms have moved 0.9 to 1.0 Å off their sites. At a charge of +4, it has 5 O at 1.74 to 2.05 Å, and one O atom has moved 1.5 Å towards it. At a charge of 0, it has 3 O at 1.80 to 2.01 Å, and 3 O atoms have moved 1.0 to 1.3 Å off their sites.", "These energies put the crystal 3 meV per atom above its competing phases of other formulas, which is within the functional's error, so it is taken as level with them, which narrows the chemical potentials' range or fixes them.", "No figures are given for its capture of an electron at a charge of +4, since the larger supercell changed the energies of the two charges very unequally, but the atoms' relaxation between them was calculated only in the smaller one.", "At a charge of +4, +2 and 0 at least one starting structure didn't settle, or rearranged the whole cell, and is left out. No run was made at a negative charge, since the search stops where PBEsol shows no level of the defect's own for more electrons, so such a state isn't ruled out.", "O₂ is taken as no richer than at 1000 K and 1 bar, and all else is at 0 K. With the Fermi level less than 2.24 eV above the valence-band top its energy is below zero, so it would form until it had pushed the Fermi level back.", "The size correction reaches 4.4 eV in the first supercell, so the energy at a charge of +4 and +3 is less sure. Each charge's spin was chosen at a k-point that splits degenerate levels, and in PBEsol unless another came close there, so a higher one may be the true one. Only its likeliest places were calculated, so a lower one may have been missed. Only the nearest neighbours are listed, so longer bonds may be left out. HSE06 often makes so wide a gap too narrow, by a few tenths of an eV or, in the widest, by over 2 eV, so levels may lie further from one edge or both than is given, and one just inside the true gap may be missed. The edges' error also passes into the formation energies of charged states, and of those with a shallow or localised carrier.", "The remaining notes are on the crystal's structure and ground state.", "The crystal lies 12 meV per atom above another structure of this formula, one from the Materials Project in space group I4_1/a."]}, "run_times": {"this_property": ["Our DFT code, r²SCAN single point (30 atoms, 24 k-points): 8 s on 16 vCPUs (AMD EPYC).", "Our DFT code, r²SCAN single point, 6 runs (1 k-point): from 22 s (61 atoms, charged cell) to 58 s (60 atoms) on 4 vCPUs (Intel Xeon), summing to 3.9 min.", "Our DFT code, HSE06 single point with band energies (30 atoms, 18 k-points, bands at 6 k-points): 3.8 min on 16 vCPUs (AMD EPYC).", "Our DFT code, r²SCAN single point with band energies (30 atoms, 48 k-points, bands at 4 k-points): 12 s on 16 vCPUs (AMD EPYC).", "Our DFT code, r²SCAN DFPT Γ-point phonons, permittivity and Born charges with their ground state (30 atoms, 24 k-points, further k-points of its own for the field's response): 2.0 min on 16 vCPUs (AMD EPYC).", "pydefect, finite-size charge corrections, 75 runs: 1 to 4 s each on 4 vCPUs (AMD EPYC), summing to 2.2 min.", "Its runs, timed or not, include those on the perfect crystal, and any on an element, but not those behind its hull of competing phases."]}}